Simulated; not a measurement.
{"formula": "Ca3Al3SbSi2O14", "space_group": "P321", "property": "infrared spectrum", "method": {"name": "r²SCAN, from the harmonic vibrations at Γ and the Born charges", "program": "dft", "known_error": "In our tests of r²SCAN on 200 measured infrared and Raman lines of 41 crystals, half of the frequencies were within 1.6% and nine in ten within 7%, soft ones worst, but no intensity was compared with a measurement."}, "notes": ["By symmetry, the optical modes are 10A1, seen in Raman spectra alone; 12A2, seen in infrared spectra alone; and 22E, seen in both Raman and infrared spectra.", "Only a few kinds of bond are examined in naming a mode's motion, so it may also stretch others.", "The lines are at their harmonic, transverse frequencies. Stability away from Γ wasn't calculated. Intensities are areas, averaged over directions and for a mole of the formula as it's written. A relative one has the largest as 100, and is null where symmetry forbids the line. Brackets give the direction of the field that is absorbed. Only the main shares of the kinetic energy are given.", "The values leave out spin–orbit coupling.", "The remaining notes are on the crystal's structure and ground state.", "The gap in r²SCAN is typically 20 to 30% too narrow, by our tests."], "caution": "Some of these results are doubtful; see the notes after them.", "structure": {"cell": {"a": 8.019, "c": 4.92}, "sites": [["Ca", "3e", 0.4254, 0, 0], ["Al", "3f", 0.7441, 0, 0.5], ["Sb", "1a", 0, 0, 0], ["Si", "2d", "1/3", "2/3", 0.4586], ["O", "2d", "1/3", "2/3", 0.7836], ["O", "6g", 0.0928, 0.227, 0.7608], ["O", "6g", 0.1562, 0.6849, 0.323]], "relaxed_in": "r²SCAN", "starting_structure": "a calculated one from the Materials Cloud three-dimensional crystals database, as copied in the data set Massive Atomic Diversity"}, "values": {"infrared_active_lines": 34, "strongest_line_cm-1": 912, "its_intensity_km_per_mol": 2031, "total_intensity_km_per_mol": 15414, "highest_polar_longitudinal_frequency_cm-1": 1053, "lines": [{"frequency_cm-1": 59, "symmetry": "A2 (∥ c)", "relative_intensity": 7, "raman_active": false, "kinetic_energy": "O 79%, Ca 16%"}, {"frequency_cm-1": 106, "symmetry": "E (⊥ c)", "relative_intensity": 33, "raman_active": true, "kinetic_energy": "Ca 79%"}, {"frequency_cm-1": 127, "symmetry": "A2 (∥ c)", "relative_intensity": 7, "raman_active": false, "kinetic_energy": "O 54%, Sb 20%, Ca 17%"}, {"frequency_cm-1": 147, "symmetry": "E (⊥ c)", "relative_intensity": 0, "raman_active": true, "kinetic_energy": "O 42%, Al 27%, Ca 17%"}, {"frequency_cm-1": 161, "symmetry": "E (⊥ c)", "relative_intensity": 10, "raman_active": true, "kinetic_energy": "O 45%, Ca 40%"}, {"frequency_cm-1": 176, "symmetry": "E (⊥ c)", "relative_intensity": 2, "raman_active": true, "kinetic_energy": "O 58%, Si 19%, Ca 15%"}, {"frequency_cm-1": 181, "symmetry": "A2 (∥ c)", "relative_intensity": 6, "raman_active": false, "kinetic_energy": "Ca 75%"}, {"frequency_cm-1": 184, "symmetry": "A1", "relative_intensity": null, "raman_active": true, "kinetic_energy": "Ca 63%, O 22%"}, {"frequency_cm-1": 186, "symmetry": "E (⊥ c)", "relative_intensity": 0, "raman_active": true, "kinetic_energy": "O 55%, Sb 22%"}, {"frequency_cm-1": 227, "symmetry": "A2 (∥ c)", "relative_intensity": 0, "raman_active": false, "kinetic_energy": "O 46%, Ca 27%, Sb 20%"}, {"frequency_cm-1": 229, "symmetry": "E (⊥ c)", "relative_intensity": 30, "raman_active": true, "kinetic_energy": "O 53%, Ca 39%"}, {"frequency_cm-1": 230, "symmetry": "A1", "relative_intensity": null, "raman_active": true, "kinetic_energy": "O 74%, Si 16%"}, {"frequency_cm-1": 232, "symmetry": "E (⊥ c)", "relative_intensity": 27, "raman_active": true, "kinetic_energy": "Ca 54%, O 40%"}, {"frequency_cm-1": 252, "symmetry": "A1", "relative_intensity": null, "raman_active": true, "kinetic_energy": "O 51%, Ca 31%"}, {"frequency_cm-1": 282, "symmetry": "A1", "relative_intensity": null, "raman_active": true, "kinetic_energy": "O 89%"}, {"frequency_cm-1": 309, "symmetry": "E (⊥ c)", "relative_intensity": 0, "raman_active": true, "kinetic_energy": "O 73%, Al 16%"}, {"frequency_cm-1": 314, "symmetry": "A2 (∥ c)", "relative_intensity": 35, "raman_active": false, "kinetic_energy": "O 45%, Ca 30%, Si 16%"}, {"frequency_cm-1": 329, "symmetry": "E (⊥ c)", "relative_intensity": 18, "raman_active": true, "kinetic_energy": "O 71%"}, {"frequency_cm-1": 341, "symmetry": "E (⊥ c)", "relative_intensity": 1, "raman_active": true, "kinetic_energy": "O 63%, Al 28%"}, {"frequency_cm-1": 347, "symmetry": "A2 (∥ c)", "relative_intensity": 3, "raman_active": false, "kinetic_energy": "Al 43%, O 41%"}, {"frequency_cm-1": 367, "symmetry": "E (⊥ c)", "relative_intensity": 2, "raman_active": true, "kinetic_energy": "O 61%, Al 36%"}, {"frequency_cm-1": 389, "symmetry": "E (⊥ c)", "relative_intensity": 11, "raman_active": true, "kinetic_energy": "O 70%, Al 22%"}, {"frequency_cm-1": 405, "symmetry": "A2 (∥ c)", "relative_intensity": 8, "raman_active": false, "kinetic_energy": "Al 38%, O 31%, Sb 19%"}, {"frequency_cm-1": 462, "symmetry": "E (⊥ c)", "relative_intensity": 14, "raman_active": true, "kinetic_energy": "O 90%"}, {"frequency_cm-1": 469, "symmetry": "A1", "relative_intensity": null, "raman_active": true, "kinetic_energy": "O 50%, Al 43%"}, {"frequency_cm-1": 472, "symmetry": "E (⊥ c)", "relative_intensity": 65, "raman_active": true, "kinetic_energy": "O 75%, Si 18%"}, {"frequency_cm-1": 515, "symmetry": "E (⊥ c)", "relative_intensity": 2, "raman_active": true, "kinetic_energy": "O 89%"}, {"frequency_cm-1": 579, "symmetry": "A1", "relative_intensity": null, "raman_active": true, "kinetic_energy": "O 99%"}, {"frequency_cm-1": 585, "symmetry": "E (⊥ c)", "relative_intensity": 34, "raman_active": true, "kinetic_energy": "O 78%"}, {"frequency_cm-1": 594, "symmetry": "A2 (∥ c)", "relative_intensity": 4, "raman_active": false, "kinetic_energy": "O 74%, Al 17%"}, {"frequency_cm-1": 637, "symmetry": "E (⊥ c)", "relative_intensity": 1, "raman_active": true, "kinetic_energy": "O 54%, Al 26%, Si 18%"}, {"frequency_cm-1": 645, "symmetry": "A1", "relative_intensity": null, "raman_active": true, "kinetic_energy": "O 74%"}, {"frequency_cm-1": 667, "symmetry": "A2 (∥ c)", "relative_intensity": 23, "raman_active": false, "kinetic_energy": "O 70%, Al 18%"}, {"frequency_cm-1": 684, "symmetry": "E (⊥ c)", "relative_intensity": 7, "raman_active": true, "kinetic_energy": "O 50%, Al 30%, Si 17%"}, {"frequency_cm-1": 722, "symmetry": "E (⊥ c)", "relative_intensity": 98, "raman_active": true, "kinetic_energy": "O 77%, Al 21%"}, {"frequency_cm-1": 758, "symmetry": "A2 (∥ c)", "relative_intensity": 94, "raman_active": false, "kinetic_energy": "O 61%, Al 38%"}, {"frequency_cm-1": 797, "symmetry": "A1", "relative_intensity": null, "raman_active": true, "kinetic_energy": "O 91%"}, {"frequency_cm-1": 805, "symmetry": "E (⊥ c)", "relative_intensity": 6, "raman_active": true, "kinetic_energy": "O 71%, Al 29%"}, {"frequency_cm-1": 912, "symmetry": "E (⊥ c)", "relative_intensity": 100, "raman_active": true, "kinetic_energy": "O 67%, Si 32%", "motion": "stretches Si–O"}, {"frequency_cm-1": 924, "symmetry": "A1", "relative_intensity": null, "raman_active": true, "kinetic_energy": "O 87%", "motion": "stretches Si–O"}, {"frequency_cm-1": 926, "symmetry": "A2 (∥ c)", "relative_intensity": 24, "raman_active": false, "kinetic_energy": "O 87%", "motion": "stretches Si–O"}, {"frequency_cm-1": 960, "symmetry": "E (⊥ c)", "relative_intensity": 38, "raman_active": true, "kinetic_energy": "O 67%, Si 32%", "motion": "stretches Si–O"}, {"frequency_cm-1": 999, "symmetry": "A2 (∥ c)", "relative_intensity": 47, "raman_active": false, "kinetic_energy": "O 60%, Si 39%", "motion": "stretches Si–O"}, {"frequency_cm-1": 1001, "symmetry": "A1", "relative_intensity": null, "raman_active": true, "kinetic_energy": "O 62%, Si 37%", "motion": "stretches Si–O"}]}, "ground_state": {"method": "r²SCAN", "program": "dft", "energy_above_hull_meV_per_atom": 3, "magnetic_order": "none"}, "notes_on_the_results": {"notes": ["The second strongest line, at 722 cm⁻¹, is 98% as strong as the strongest, so a small error could make them change places.", "The Born charges, as means over directions and each element's atoms, are 2.45 for Ca, 2.81 for Al, 4.24 for Sb, 3.00 for Si and −1.86 for O. A line's dipole needn't follow from the mean Born charges, since their principal values run from −2.44 to −1.41 for O."]}, "run_times": {"this_property": ["r²SCAN DFPT Γ-point phonons, permittivity and Born charges with their ground state (23 atoms, 36 k-points, further k-points of its own for the field's response): 50 s on 16 vCPUs (AMD EPYC)."]}}